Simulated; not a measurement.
{"formula": "Al2W3O12", "space_group": "Pbcn", "property": "the optical frequencies, with the atoms that move in each", "method": {"name": "lattice dynamics at Γ, starting from the crystal as relaxed in HSE06+D3", "program": "our DFT code", "run_in": "HSE06+D3", "as_run": ["Our DFT code calculated the vibrations at Γ by perturbation theory in HSE06+D3, for the relaxed crystal. The force constants come from a coarser k-mesh than usual, and are corrected by the change that r²SCAN shows between the two."], "in_general": "The harmonic frequencies at the zone centre of the primitive cell are calculated in the ground state's own method and magnetic order, for a metal or an insulator. They leave out the longitudinal shift, anharmonicity and the rest of the zone, so they can't show that a crystal is stable. Against 15 or more crystals' measurements, r²SCAN's and HSE06's highest frequency was typically 2 or 3% off, more if soft. Our DFT code gives the force constants, or VASP the forces on displaced atoms, from which our own scripts take them. The scripts impose the crystal's symmetry and the acoustic sum rule, and find the modes."}, "notes": ["Our DFT code calculated the vibrations at Γ by perturbation theory in HSE06+D3, for the relaxed crystal. The force constants come from a coarser k-mesh than usual, and are corrected by the change that r²SCAN shows between the two."], "caution": "Some of these results are doubtful; see the notes after them.", "structure": {"cell": {"a": 12.472, "b": 9.019, "c": 9.097}, "sites": [["Al", "8d", 0.1203, 0.2503, 0.0358], ["W", "4c", 0, 0.5241, 0.25], ["W", "8d", 0.1451, 0.1009, 0.3793], ["O", "8d", 0.0199, 0.1789, 0.4232], ["O", "8d", 0.0624, 0.3656, 0.8843], ["O", "8d", 0.0978, 0.4096, 0.1682], ["O", "8d", 0.1401, 0.0925, 0.9054], ["O", "8d", 0.1734, 0.1352, 0.1924], ["O", "8d", 0.2433, 0.18, 0.4937]], "relaxed_in": "HSE06+D3", "starting_structure": "a calculated one from the Materials Project"}, "values": {"lowest_optical_vibration_at_Γ_in_cm⁻¹": 17, "highest_vibration_at_Γ_without_the_longitudinal_shift_in_cm⁻¹": 1091}, "notes_on_the_results": {"notes": ["Optical vibrations at Γ in cm⁻¹, each with the element that has the largest share of its kinetic energy: 17 (86% O), 52 (52% O), 58 (61% W), 59 (62% W), 64 (62% W), 69 (62% W), 70 (63% W), 71 (59% W), 74 (62% W), 76 (63% W), 76 (57% W), 80 (71% W), 93 (60% O), 93 (62% W), 93 (65% O), 95 (89% O), 97 (62% O), 98 (51% W), 99 (64% W), 102 (51% O), 106 (66% W), 109 (63% W), 111 (72% W), 111 (74% O), 117 (56% W), 119 (57% W), 120 (75% W), 121 (73% W), 126 (72% W), 127 (56% W), 131 (50% W), 131 (65% W), 132 (79% W), 133 (62% W), 135 (73% W), 136 (74% W), 139 (50% O), 154 (70% O), 156 (91% O), 159 (56% O), 160 (53% O), 162 (50% O), 167 (66% W), 168 (73% O), 172 (85% O), 172 (55% W), 186 (77% O), 195 (82% O), 201 (76% O), 202 (87% O), 205 (75% O), 208 (81% O), 211 (85% O), 213 (77% O), 218 (75% O), 222 (91% O), 224 (83% O), 227 (93% O), 237 (82% O), 241 (83% O), 243 (87% O), 244 (82% O), 249 (90% O), 249 (86% O), 250 (93% O), 273 (82% O), 275 (96% O), 276 (84% O), 277 (95% O), 280 (74% O), 281 (82% O), 283 (79% O), 285 (89% O), 287 (78% O), 290 (71% O), 290 (91% O), 296 (86% O), 298 (78% O), 299 (76% O), 300 (94% O), 302 (75% O), 305 (79% O), 305 (78% O), 305 (91% O), 306 (89% O), 307 (88% O), 308 (90% O), 315 (82% O), 316 (92% O), 318 (83% O), 325 (88% O), 326 (82% O), 326 (82% O), 333 (93% O), 339 (90% O), 340 (75% O), 342 (87% O), 345 (88% O), 348 (86% O), 350 (84% O), 353 (92% O), 355 (75% O), 356 (91% O), 357 (82% O), 359 (89% O), 361 (82% O), 361 (84% O), 366 (70% O), 372 (97% O), 374 (78% O), 375 (89% O), 376 (65% O), 378 (89% O), 383 (96% O), 385 (76% O), 386 (89% O), 392 (96% O), 397 (89% O), 398 (76% O), 398 (81% O), 401 (94% O), 401 (90% O), 402 (82% O), 402 (74% O), 402 (90% O), 404 (89% O), 408 (95% O), 413 (83% O), 415 (75% O), 438 (74% Al), 440 (64% Al), 443 (68% Al), 444 (67% Al), 447 (73% Al), 447 (62% Al), 447 (57% Al), 451 (64% Al), 452 (63% Al), 453 (52% Al), 455 (54% Al), 456 (64% Al), 460 (49% Al), 464 (52% Al), 468 (57% Al), 479 (52% Al), 480 (70% Al), 483 (70% Al), 487 (65% Al), 489 (68% Al), 492 (51% Al), 511 (67% Al), 525 (69% Al), 527 (69% Al), 858 (89% O), 859 (90% O), 860 (89% O), 863 (89% O), 863 (89% O), 868 (89% O), 871 (89% O), 872 (89% O), 873 (89% O), 874 (89% O), 887 (89% O), 907 (90% O), 910 (90% O), 910 (91% O), 914 (90% O), 917 (90% O), 919 (90% O), 920 (91% O), 922 (90% O), 922 (91% O), 924 (90% O), 926 (90% O), 927 (90% O), 929 (91% O), 930 (90% O), 940 (91% O), 942 (91% O), 943 (91% O), 945 (91% O), 1022 (94% O), 1024 (92% O), 1030 (96% O), 1042 (95% O), 1050 (95% O), 1063 (98% O), 1064 (94% O), 1064 (97% O), 1068 (98% O), 1070 (96% O), 1071 (98% O), 1071 (92% O), 1074 (97% O), 1075 (98% O), 1082 (96% O), 1084 (97% O), 1086 (98% O), 1089 (95% O), 1091 (100% O). In a polar crystal these are the transverse frequencies.", "The lowest frequency is too near zero to tell whether the crystal would distort, since for such a vibration a real one under 20 cm⁻¹ can't be told from an imaginary one.", "Each element's frequency in cm⁻¹, if one of its atoms moved in every primitive cell, all in step, with the other atoms held, as a root mean square over sites and directions: Al 427, W 329 and O 597. The root mean square of all the frequencies at Γ, with the three acoustic ones as zero, is 541 cm⁻¹."], "on_the_method": {"caveats": ["The lowest frequency is too near zero to tell whether the crystal would distort, since for such a vibration a real one under 20 cm⁻¹ can't be told from an imaginary one.", "D3's coefficients change steeply with this crystal's size, which may have given it a false cell, energy, modulus or magnetic order."]}}, "run_times": {"this_calculation": ["Our DFT code, HSE06+D3 DFPT Γ-point phonons with their ground state (68 atoms, 4 k-points): 28 min on 32 vCPUs (AMD EPYC).", "Our DFT code, r²SCAN DFPT Γ-point phonons with their ground state, 2 runs (68 atoms): 3.2 min (4 k-points) and 9.8 min (12 k-points) on 16 vCPUs (Intel Xeon).", "Together these used 18 vCPU-hours."]}}